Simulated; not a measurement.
{"formula": "Na3Li3Fe2F12", "space_group": "Ia-3d", "property": "lattice thermal conductivity", "of": {"temperature_K": 600}, "method": {"name": "the phonons' Boltzmann equation with three-phonon, four-phonon and isotope scattering but none by spins, and wave-like tunnelling between branches, on forces from r²SCAN+U", "program": "The DFT code, phono3py 4.13 and FourPhonon 1.3, with our own scripts for the force constants", "known_error": "In our tests near 300 K, some in PBEsol, crystals that were too anharmonic for this method or had imaginary modes came out at 0.3 to 4 times the measured value."}, "notes": ["Wavevectors q are in the reciprocal axes of the conventional cell.", "The remaining notes are on the crystal's structure and ground state.", "In our tests on five chlorides and bromides, the gap in r²SCAN with a U was up to 1.5 eV too narrow. We have tested no fluoride, whose gap may be several eV too narrow.", "r²SCAN+U can choose the wrong magnetic order, or give one to a crystal that really has none."], "caution": "Some of these results are doubtful; see the notes after them.", "structure": {"cell": {"a": 12.309}, "sites": [["Na", "24c", 0.125, 0, 0.25], ["Li", "24d", 0.375, 0, 0.25], ["Fe", "16a", 0, 0, 0], ["F", "96h", 0.0303, 0.0505, 0.6464]], "relaxed_in": "r²SCAN+U (U = 2.5 eV on Fe)", "starting_structure": "a measured one from the Crystallography Open Database"}, "values": {"conductivity_W_per_m_K": null}, "ground_state": {"method": "r²SCAN+U", "program": "dft", "energy_above_hull_meV_per_atom": 0, "magnetic_order": "antiferromagnetic", "kind_of_order_is_decided_in_this_method": false}, "notes_on_the_results": {"notes": ["The conductivity isn't settled, since in displacements as large as thermal motion's at 600 K the cubic forces are 31.8% of the harmonic ones, and we trust force constants of the lattice at rest only up to 30%. The fitted force constants give no imaginary phonon.", "Its phonons' widths are on average 15.8% of their frequencies, counting none as over 100%, where we trust this perturbation theory only up to 8%. Without four-phonon scattering, whose calculated rates are unsure once they are so high, the mean width would be 7.4%. The solution itself came to 1.21 W/(m K), as a mean over directions. That and the figures below may be far off, and count as no values. In our tests, crystals that were too anharmonic mostly came out at 0.4 to 0.9 times their measured conductivities, but CuI at 4 times. The force constants were fitted to the forces in 18 randomly displaced supercells, with Born charges found by perturbation theory with PBEsol+U, on the crystal as relaxed in that, with a U of 3.5 eV on Fe.", "The forces are those of the antiferromagnetic state that was calculated, at 0 K. Its spins then have less symmetry than the crystal, so the fit averages the force constants over their domains, and misses the harmonic forces by 0.1%. Heat that the spins carry is left out, and so is their scattering of phonons. That scattering would lower the lattice's part, above all where the spins are disordered. In our test at 300 K, MnF₂, MnO and MnTe, and NiO and Fe₂O₃ with a U, came out at 0.7 to 1.4 times their measured conductivities, but Cr₂O₃ at 3.4 times.", "The heat capacity is 3.38 MJ/(m³ K). In displacements as large as classical thermal motion's, the cubic forces are 32% of the harmonic ones. The strongest bonds set that figure, which says little of a loosely held atom. Over all the modes, most of which carry little heat, the phonons' widths are on average 15.8% of their frequencies, and would be 7.4% without four-phonon scattering. Four-phonon collisions make 26% of the scattering of those that carry the heat.", "Half of the heat is carried by phonons below 41 cm⁻¹, and nine tenths below 406, in a spectrum that reaches 624 and whose widest gap runs from 324 to 356. Half is carried by free paths of over 4.3 nm, in modes that hold 0.40% of the heat capacity. Half is carried by phonons that are faster than 2.6 km/s, and half by those that live longer than 1.6 ps. These medians follow whichever modes still carry the heat, so more scattering can raise them.", "By frequency, in steps of 50 cm⁻¹ from zero, the shares of the heat are 56, 20, 3, 2, 1, 2, 1, 3, 6 and 2%, with 3% above 500. By branch, counted from the lowest at each wavevector, the first 6 carry 26, 21, 16, 4, 0 and 1%, and the other 234 together 33%.", "These are the 8 modes with the largest shares of the heat on this mesh of 125 wavevectors, each with its number of equivalent wavevectors, its frequency, speed and lifetime, and their joint share: branch 1 at q = (1/5, 1/5, 0), ×12, 21 cm⁻¹, 2.7 km/s, 8.1 ps, 13.3%; branch 3 at q = (1/5, 1/5, 0), ×12, 39 cm⁻¹, 4.9 km/s, 2.2 ps, 11.8%; branch 2 at q = (1/5, 1/5, 0), ×12, 22 cm⁻¹, 2.8 km/s, 3.7 ps, 6.7%; branch 2 at q = (2/5, 1/5, 1/5), ×24, 37 cm⁻¹, 2.7 km/s, 2.6 ps, 6.5%; branch 1 at q = (2/5, 1/5, 1/5), ×24, 37 cm⁻¹, 2.6 km/s, 1.5 ps, 3.2%; branch 1 at q = (2/5, 0, 0), ×6, 30 cm⁻¹, 2.7 km/s, 4.9 ps, 3.2%; branch 2 at q = (2/5, 0, 0), ×6, 30 cm⁻¹, 2.7 km/s, 4.9 ps, 3.2%; branch 1 at q = (3/5, 1/5, 0), ×24, 46 cm⁻¹, 2.4 km/s, 1.9 ps, 3.2%. The modes nearest Γ also stand for the longer waves that the mesh misses, so their shares, and those of the lowest frequencies, depend on the mesh. The four-phonon rates are sampled at random, so the lifetime and share of a mode that is scattered mostly that way can be far off.", "It would be 12% higher without four-phonon scattering, the same with one isotope of each element, and the same by relaxation times. Tunnelling between modes gives 72% of it, or 0.87 W/(m K), which is left out of the shares of the heat above. Our own correction for the longest sound waves, which phono3py's mesh samples poorly, gives 5% of the conductivity. In grains of 100 nm, whose walls scatter every phonon, it is 1.18 W/(m K), or 98% as much. That includes 0.87 W/(m K) of tunnelling, which was calculated again with the walls' scattering added to the modes' widths. Of the heat in those grains, tunnelling aside, half is carried below 45 cm⁻¹ and nine tenths below 412, and the lowest three branches carry 60%. Tunnelling isn't calculated again for the mean values without four-phonon scattering and with one isotope of each element, but is held at 0.87 W/(m K).", "By the fitted force constants, the lowest optical mode at Γ is 67 cm⁻¹, with 62% of its kinetic energy on F and 30% on Fe; and the lowest mode of the waves that double the cell, at N, is 50 cm⁻¹, moving the atoms mostly across the wavevector, with 52% of its kinetic energy on F, 28% on Fe and 15% on Na. A mode can be low because its atoms are heavy, so these shares needn't show which atom is held most loosely.", "At 600 K its phonons are strongly damped. Heat then also shifts their frequencies, which is left out, and can change the value by a third or more.", "A separate calculation of its harmonic spectrum, by frozen waves, found no imaginary mode at its own wavevectors.", "The remaining notes are on the crystal's structure and ground state.", "The magnetic order is undecided, since the lowest states are too close to rank with confidence.", "The gap depends on the order: in r²SCAN+U and on the same k-points, another state, with a net moment of 2.5 μB per formula unit, has a gap that is 0.09 eV narrower."]}, "run_times": {"this_property": ["Drawing of randomly displaced supercells: 5 s on 4 vCPUs (AMD EPYC).", "r²SCAN+U single point, 22 runs (spin-polarised): from 48 s (320 atoms, 1 k-point) to 3.6 min (400 atoms, 2 k-points) on 16 vCPUs, summing to 43 min.", "PBEsol+U single point, 2 runs (80 atoms, spin-polarised): 18 s (3×3×3 k-mesh) and 36 s (4×4×4 k-mesh) on 16 vCPUs (AMD EPYC).", "PBEsol+U relaxation (80 atoms, 3×3×3 k-mesh, spin-polarised, 5 steps): 40 s on 16 vCPUs (AMD EPYC).", "PBEsol+U single point with band energies, 2 runs (80 atoms, 4×4×4 k-mesh, spin-polarised): 55 s (bands at 14 k-points) and 58 s (bands at 13 k-points) on 16 vCPUs (AMD EPYC).", "PBEsol+U DFPT permittivity and Born charges with their ground state (80 atoms, 3×3×3 k-mesh, further k-points of its own for the field's response, spin-polarised): 3.5 min on 16 vCPUs (AMD EPYC).", "phono3py and FourPhonon, phonon Boltzmann transport with three-phonon scattering and randomly sampled four-phonon processes, after a fit of force constants to given forces (80 atoms, 125 three-phonon q-points): 16 min on 16 vCPUs (AMD EPYC).", "Together these used 18 vCPU-hours."]}}